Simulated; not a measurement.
{"formula": "HfB2", "space_group": "P6/mmm", "property": "the elastic constants, and the bulk, shear and Young's moduli", "method": {"name": "small strains, starting from the crystal as relaxed in LDA", "program": "our DFT code", "run_in": "LDA", "as_run": ["Our DFT code strained the relaxed crystal, in LDA."], "in_general": "The cell is strained slightly along each independent direction, its atoms are relaxed, and the elastic constants are read from the stresses, in the ground state's own method and magnetic order. The moduli are Hill's means for a dense polycrystal at 0 K. They say how a perfect crystal gives at first, and nothing of when it yields or breaks. Our DFT code, VASP or ABINIT gives the forces and stresses, and our own scripts fit the constants to them. Outside our DFT code they also relax the atoms, and they correct VASP's stress for its cutoff."}, "notes": ["Our DFT code strained the relaxed crystal, in LDA."], "structure": {"cell": {"a": 3.103, "c": 3.421}, "sites": [["Hf", "1a", 0, 0, 0], ["B", "2d", "1/3", "2/3", 0.5]], "relaxed_in": "LDA", "starting_structure": "a measured one from the Crystallography Open Database"}, "values": {"bulk_modulus_in_GPa": 275, "shear_modulus_in_GPa": 264, "Young's_modulus_in_GPa": 600}, "notes_on_the_results": {"notes": ["Elastic constants in GPa (atoms relaxed under strains of about 2%, x along a and y in the plane of a and b): C₁₁ = 646, C₁₂ = 72.0, C₁₃ = 140, C₃₃ = 489, C₄₄ = 288.", "A polycrystal, by Hill's mean: bulk modulus 275 GPa, shear modulus 264 GPa, Young's modulus 600 GPa, Poisson's ratio 0.14."]}, "run_times": {"this_calculation": ["Our DFT code, LDA relaxation in a fixed cell for the elastic constants, 2 runs (3 atoms, 12,672 k-points, 1 step): 4 s each on 4 vCPUs (AMD EPYC).", "Our DFT code, LDA relaxation in a fixed cell for the elastic constants, 2 runs (3 atoms, 12,672 k-points, 3 steps): 15 to 26 s each on 16 vCPUs (AMD EPYC).", "Together these used 11 vCPU-minutes."]}}